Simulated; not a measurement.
{"formula": "CsMn2PuCl8", "space_group": "R-3", "property": "refractive index and optical absorption", "method": {"name": "r²SCAN+U+rVV10 by independent particles, moved to HSE06's gap, without excitons, local fields, phonons or spin–orbit coupling", "program": "dft", "known_error": "We have no test on magnets, and in our tests on 54 other crystals with direct gaps over 1.2 eV, it missed the refractive index measured below the gap by 3% on average."}, "notes": ["Spin–orbit coupling, which is left out, splits a partly filled f shell, and may change the gap and this spectrum markedly.", "The onsets share the error of HSE06's gap. We have no test on such magnets, and in our tests on four magnetic dioxides of actinides HSE06 missed the measured gap by 0.3 eV on average.", "The remaining notes are on the crystal's structure and ground state.", "A partly filled 5f shell has several states in r²SCAN, and a calculation can end in one that is up to 0.1 eV per atom above the lowest, with another gap and another ranking of the magnetic orders.", "r²SCAN puts the filled 5f levels of plutonium too high and the empty ones too low, so the real gap may be much wider than r²SCAN's, as it was by 1.5 to 2 eV in our tests of three dioxides.", "With spin–orbit coupling a gap in r²SCAN+U+rVV10 is usually too narrow, so it needn't be nearer the real one than the gap without.", "r²SCAN+U+rVV10 can choose the wrong magnetic order, or give one to a crystal that really has none."], "caution": "Some of these results are doubtful; see the notes after them.", "values": {"refractive_index_at_long_wavelengths": 1.68, "electronic_permittivity": 2.83, "refractive_index_at_589_nm": 1.7, "refractive_index_at_589_nm_by_polarisation": {"across c": 1.7, "along c": 1.71}, "birefringence_at_long_wavelengths": 0.015, "birefringence_at_589_nm": 0.016, "abbe_number": 51, "onset_of_direct_absorption_at_1_per_μm_eV": 5.03, "onset_above_band_gap_eV": 1.31, "onset_of_direct_absorption_at_10_per_μm_eV": 6.27, "direct_absorption_at_589_nm_per_μm": 0, "efficiency_of_an_ideal_solar_cell_0.5_μm_thick_by_direct_absorption_percent": 0.0}, "structure": {"cell": {"a": 6.526, "c": 27.981}, "sites": [["Cs", "3a", 0, 0, 0], ["Mn", "6c", 0, 0, 0.2537], ["Pu", "3b", 0, 0, 0.5], ["Cl", "6c", 0, 0, 0.3353], ["Cl", "18f", -0.0175, 0.3334, 0.2226]], "relaxed_in": "r²SCAN+U+rVV10 (U = 1.7 eV on Mn)", "starting_structure": "a calculated one from the Alexandria database"}, "ground_state": {"method": "r²SCAN+U+rVV10", "program": "dft", "energy_above_hull_meV_per_atom": 94, "magnetic_order": "antiferromagnetic"}, "notes_on_the_results": {"notes": ["Every transition is moved up by 2.57 eV, which makes the least direct gap 3.73 eV, as in HSE06. That is also its band gap, to within 0.02 eV.", "The transition across r²SCAN+U+rVV10's least direct gap is forbidden or nearly so: its Kane energy 2|p|²/m is under 0.01 eV. No transition at that point up to 3.0 eV higher has a mean Kane energy of 1 eV.", "Direct absorption that is under 1 per μm, but can still matter in a thick piece, begins at the least direct gap of 3.73 eV.", "Some polarisation reaches 1 per μm at 4.98 eV, but from 5.39 to 5.66 eV none does, and only at 5.74 eV do they all. By axis, it is first reached at 5.03 eV across c and 4.98 eV along c. In between, the strongest absorption falls back to 0.06 per μm, at 5.44 eV.", "Up to 11 eV, the mean ε₂, smoothed by 0.1 eV, has peaks of 0.18 at 5.2 eV, 1.2 at 6.7 eV and 2.6 at 9.0 eV.", "The shift exceeds the gap that it corrects, so the strength of the absorption near the edge is uncertain. Where that absorption is strong, the index is uncertain too, even at long wavelengths. In a magnet one shift for all transitions is crude, and those within an ion's own shell, which colour many such crystals, are missing. Its magnetic order, with its orbitals, has less symmetry than the given structure, and so adds to any difference between polarisations. Domains, or warmth, would average that part out. With Pu, spin–orbit coupling could lower the edge by anything from almost nothing to about 1.2 eV, and no value from this spectrum is corrected for that. If p, d or f levels of Pu form a band edge, spin–orbit coupling mixes them, which can brighten a weak or forbidden transition, though not one that parity forbids, and can shrink the spread between polarisations. r²SCAN+U+rVV10 misplaces the f levels of Pu, so the transitions from or to them are unreliable.", "The order of its spins splits polarisations that the given structure makes alike, so the spread of the onsets is unsure, and the birefringence may owe something to that order.", "A weaker band lies below the main absorption, and the onset at 1 per μm may be either's.", "The remaining notes are on the crystal's structure and ground state.", "The crystal's relaxation moved far from the starting structure.", "The ground state's moments on plutonium are the spins alone, without the orbital moments that spin–orbit coupling brings. The real moments on plutonium, and their order, may be quite different, or they may vanish.", "In its magnetic order, a distortion strains the crystal by up to 0.3% and shifts atoms by up to 0.01 Å, which is averaged out in the structure that is given."]}, "run_times": {"this_property": ["HSE06 single point with band energies, 2 runs (24 atoms, 12 k-points, bands at 4 k-points, spin-polarised): 13 to 16 min each on 32 vCPUs (Intel Xeon).", "PBEsol+U single point, 2 runs (24 atoms, 8 k-points, spin-polarised): 47 s to 1.9 min each on 4 vCPUs (Intel Xeon).", "PBEsol+U search for the lowest filling of the orbitals (24 atoms, 8 k-points, spin-polarised, light settings): 6.0 min on 4 vCPUs (Intel Xeon).", "r²SCAN+U+rVV10 single point with independent-particle optics, 2 runs (24 atoms, 100 k-points, spin-polarised): 6.7 min (1 k-point for the optics, 82 empty bands) and 76 min (166 empty bands, k·p interpolation between the k-points) on 16 vCPUs (Intel Xeon).", "Together these used 38 vCPU-hours."]}}